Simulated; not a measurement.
{"formula": "Sr3(BO3)2", "space_group": "R-3c", "property": "orbital make-up of the electronic states", "method": {"name": "r²SCAN, with Löwdin's projections of the states", "program": "our DFT code", "known_error": "In our tests on 61 crystals, our DFT code and VASP agreed within 0.05 eV on a centre and 1 point on a share nine times in ten, but another choice of orbitals often changes a share by 10 to 60% of itself, and typically moves a centre by 0.1 eV, or by 0.3 for an early metal's d and 0.7 for a metal's p."}, "notes": ["Our DFT code projects the states on free atoms' orbitals, made orthogonal by Löwdin's method, and our own script averages over energy, so counts and shares are approximate.", "A shell's centre is the mean energy of the middle 80% of its filled states, over all its element's atoms, and its marks are the means around their 10% and 90% points. Its count includes its share of the bonds, so a formally empty shell has one too.", "What a shell has below the lowest energy that is counted, as in the 2s bands of N, O and F, is left out, so its count can be short.", "Energies are from the valence-band top, and states are counted down to −12 eV. A shell may have gaps between its marks, so its centre is a mean and needn't be a level. Weight in a distant band can pull a mark far out, and the centre too.", "The shares of the highest filled and the lowest empty state are means over any states that are degenerate with them. Those within 0.3 eV can differ, since a flatter band nearby can outweigh that state.", "The empty d shell of Sr is projected on for the shares, and not for the counts.", "The d shell of Sr is wide enough to take in part of the neighbours' states, so its weight in the filled states can be too high.", "The remaining notes are on the crystal's structure and ground state.", "The gap in r²SCAN is typically 20 to 30% too narrow, by our tests."], "caution": "Some of these results are doubtful; see the notes after them.", "values": {"filled_shells": {"B 2p": {"electrons_per_atom": 1.0, "centre_eV": -3.73, "lower_mark_eV": -4.3, "upper_mark_eV": -2.5}, "O 2p": {"electrons_per_atom": 5.1, "centre_eV": -2.02, "lower_mark_eV": -4.6, "upper_mark_eV": -0.4}}, "shares_within_0.3_eV_of_the_valence_band_top_percent": {"O 2p": 93, "Sr 4d": 5, "the rest": 2}, "shares_within_0.3_eV_of_the_conduction_band_bottom_percent": {"Sr 4d": 4, "O 2p": 3, "B 2p": 2, "the rest": 91}, "shares_of_the_highest_filled_state_percent": {"O 2p": 96, "Sr 4d": 3, "the rest": 1}, "shares_of_the_lowest_empty_state_percent": {"Sr 4d": 3, "B 2p": 2, "O 2p": 1, "the rest": 94}}, "structure": {"cell": {"a": 9.055, "c": 12.534}, "sites": [["Sr", "18e", 0.3547, 0, 0.25], ["B", "12c", 0, 0, 0.1156], ["O", "36f", 0.01, 0.1581, 0.3857]], "relaxed_in": "r²SCAN", "starting_structure": "a measured one from the Crystallography Open Database"}, "ground_state": {"method": "r²SCAN", "program": "our DFT code", "energy_above_hull_meV_per_atom": 0, "magnetic_order": "none"}, "notes_on_the_results": {"notes": ["The rest of the states lies in shells that aren't named, such as most elements' outer s, or in no orbital, as between the atoms. At the conduction-band bottom it is so large that the named shells are a poor description. Most metals' empty p shells aren't projected on, so their neighbours' counts and shares take in part of that weight."]}, "run_times": {"this_property": ["Our DFT code, r²SCAN single point with density of states, 2 runs (22 atoms, 4×4×4 k-mesh, 9×9×9 k-mesh for the density of states): 18 to 38 s each on 16 vCPUs (AMD EPYC).", "Of these, the runs added for the analysis of the shells used 10 vCPU-minutes.", "Of these, the runs added for the analysis of the band edges used 4.8 vCPU-minutes."]}}